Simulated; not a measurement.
{"step": "cyclo[C(CH2CH3)(SiH2)CHCHCHCH]* → (EtCp)* + SiH2*", "abbreviations": {"EtCp": "ethylcyclopentadienyl, C7H9"}, "face": "NiSi₂(111)", "about": "Part of a network of reactions for the thermal atomic layer deposition of NiSi2 on itself. The slab was cut from the crystal at rev-vdW-DF2's lattice (a = 5.437 Å), and is 10.9 Å thick, with its lowest 50% of atoms held and Si outermost. In rev-vdW-DF2 it had the lowest surface energy of 18 endings of 9 low-index faces that aren't polar, each in its smallest cell, at chemical potentials midway between those of the film's equilibria with its two neighbouring solids. In rev-vdW-DF2's tests of this slab with Cl, CO and an adatom, a finer k-mesh than the energies' moved an energy of adsorption by up to 0.02 eV (2.5%), a wider cell (where the site was the same) by 0.009 eV (1.1%), and more held layers by 0.01 eV (1.2%), where the percentages are of those energies' mean size.", "method": "Plane-wave PAW DFT in our DFT code. rev-vdW-DF2 made the structures and vibrations, from starts that learned potentials proposed, and r²SCAN+rVV10, optB88-vdW and RPBE are single points on those structures. optB88-vdW is close kin to rev-vdW-DF2, so their agreement shows little, and RPBE has no dispersion, so it binds large fragments too weakly. A star marks what is adsorbed. Each fragment is alone in its cell on a clean face, where a film that grows is crowded and rough. Energies are electronic, with no zero-point energy unless they say so. The slab is Ni36Si72, with its lowest 54 atoms held, in a cell of 1.15 nm² by 30 Å, with a dipole correction. Its k-mesh is 2×2 shifted for structures and 3×3 shifted for energies, which are extrapolated from a Gaussian smearing of 0.2 eV. Each energy had a search for lower electronic states. rev-vdW-DF2's also tested for a magnet, and the other methods have spin only where it found one. Wavenumbers are with the slab held still, so by the reduced mass the stretch of a bond to one of its atoms is too low, by up to about half where that atom is much the lighter. Reactants and products are each at their lowest found, and apart, from runs that aren't among those timed here. Atoms count as bonded within 1.22 times the sum of their covalent radii plus 0.1 Å, and hollows of different stacking aren't told apart.", "search": "The learned potential PET-MAD began 18 scans and 40 guesses with the bonds half made, and refined the lowest, which it also tried at 24 other places. Another learned potential climbed from 32 copies of the lowest tops. DFT tried 4 of the lowest paths, and a lower one may exist. Moves between sites and conformers are taken to be faster than the step. One calculator jumped between all these structures, which is the likely cause of any warning on its trajectory's energy.", "known_errors": ["Against 15 barriers of small molecules on Ru, Rh, Ir and NiAl, derived from measurements (three are those of functionals that match molecular beams, one of them RPBE), the mean absolute error was 0.41 eV (46% of the mean size) in rev-vdW-DF2, 0.50 (55%) in r²SCAN+rVV10, 0.35 (39%) in optB88-vdW and 0.16 (18%) in RPBE. On average rev-vdW-DF2 put the 7 from the gas 0.56 eV (77%) too low, the 5 splittings on the surface 0.29 eV (31%) too low and the 3 recombinations 0.28 eV (22%) too high. In rev-vdW-DF2, 29 differences between them of over 0.2 eV (0.87 on average) were 58% off, and 86% had the right sign. So rev-vdW-DF2 missed our pass mark (0.2 eV and 25%, with differences under 50% off and 85% right in sign). RPBE met it. Trends between faces are barely tested. No measured case had a halogen, a precursor or a large ligand, or was on Mo or a silicide.", "A random 162 steps were searched again on PET-MAD alone, about three times as hard and from another seed. In rev-vdW-DF2 its top was over 0.1 eV lower (about 14% of a typical barrier) in 24, and that much higher in 11. Only 10 of the lower ones were converged saddles that lead to the products, and those were at most 0.5 eV lower.", "As a test of the program alone, VASP made r²SCAN+rVV10 single points on the same structures for 1099 steps of smaller fragments without spin. Its barriers differed from our DFT code's by a mean 0.004 eV (0.6% of their mean size), and by at most 0.03."], "outcome": "The top is a saddle that was converged on DFT's forces, with a negative curvature along its mode. DFT relaxations from its two sides gave the structures before and after it. Those could stop at 0.05 eV/Å, so either may be a shelf and no true minimum.", "top_above_the_reactants_eV": {"rev-vdW-DF2": 0.97, "r²SCAN+rVV10": 1.1, "optB88-vdW": 1.05, "RPBE": 0.95, "range": "0.15 eV, 15% of their mean size (0.13 eV without RPBE)"}, "reaction_energy_eV": {"rev-vdW-DF2": -0.06, "r²SCAN+rVV10": -0.02, "optB88-vdW": -0.04, "RPBE": -0.27, "range": "0.25 eV, of values near zero (0.04 eV without RPBE)", "signs": "too near zero to tell"}, "rates": {"about": "By transition-state theory, at kT/h over the highest in free energy of the top and the two sides, with no tunnelling, diffusion or count of equivalent paths. Where two fragments meet, a constant is per site, and is to be multiplied by both coverages. The adsorbate's atoms vibrate harmonically on a rigid slab, with imaginary modes and those under 50 cm⁻¹ raised to that, which understates the entropy of what is loosely bound.", "°C": [200, 300, 400], "forward": {"rev-vdW-DF2_zero_point_change_to_the_top_eV": -0.05, "rev-vdW-DF2_prefactor_over_the_top_at_300_°C_per_s": "8.1e+12", "log10_rate_constant_per_s": {"rev-vdW-DF2": [3.1, 4.8, 6.1], "r²SCAN+rVV10": [1.7, 3.7, 5.1], "optB88-vdW": [2.2, 4.1, 5.4], "RPBE": [3.3, 5.0, 6.2], "range": [1.6, 1.3, 1.1], "range_without_RPBE": [1.4, 1.1, 1.0]}}, "backward": {"rev-vdW-DF2_zero_point_change_to_the_top_eV": 0.01, "rev-vdW-DF2_prefactor_over_the_top_at_300_°C_per_s": "1.8e+11", "log10_rate_constant_per_s": {"rev-vdW-DF2": [0.3, 2.2, 3.5], "r²SCAN+rVV10": [-0.6, 1.4, 2.8], "optB88-vdW": [-0.4, 1.6, 3.0], "RPBE": [-1.8, 0.5, 2.0], "range": [2.1, 1.7, 1.5], "range_without_RPBE": [0.9, 0.8, 0.7]}}}, "in_rev-vdW-DF2": {"apart": {"cyclo[C(CH2CH3)(SiH2)CHCHCHCH]*": "Si to 1 Si; C to 1 Si (×2)", "(EtCp)*": "C to 1 Si", "SiH2*": "Si to 1 Ni and 2 Si"}, "along_the_path": {"before": {"eV_against_the_top_on_the_structures_mesh": -0.64, "parting_C8–Si9_Å": 1.95, "bonded": "Si to 1 Ni and 1 Si; C to 1 Si (×2)"}, "top": {"eV_against_the_top_on_the_structures_mesh": 0.0, "parting_C8–Si9_Å": 2.22, "bonded": "Si to 1 Ni and 1 Si; C to 1 Si (×3)"}, "after": {"eV_against_the_top_on_the_structures_mesh": -0.32, "parting_C8–Si9_Å": 2.82, "bonded": "Si to 1 Ni and 1 Si; C to 1 Si (×3)"}}, "at_the_top": {"bonds_to_the_slab_Å": {"Si9–Ni(s)": [2.38], "Si9–Si(s)": [2.4], "C14–Si(s)": [2.33], "C16–Si(s)": [1.98], "C18–Si(s)": [1.99]}, "own_bonds_Å": {"C1–C5": 1.53, "C5–C8": 1.52, "C8–Si9": 2.22, "Si9–H10": 1.5, "Si9–H11": 1.51, "C8–C12": 1.42, "C12–C14": 1.41, "C14–C16": 1.54, "C8–C18": 1.53, "C16–C18": 1.58}, "bader_charge_e": -1.0, "bader_charges_e": {"C1": 0.03, "C5": 0.07, "C8": -0.27, "Si9": 1.65, "C12": -0.04, "C14": -0.2, "C16": -0.55, "C18": -0.54}, "work_function_eV": {"clean": 4.74, "with_it": 3.92}, "d_band_centre_of_the_bonded_atoms_when_clean_eV": -2.67, "largest_move_of_a_slab_atom_Å": 0.29, "wavenumbers_cm-1": "265i 69 86 104 145 154 189 210 230 275 286 326 367 397 465 555 601 621 705 731 753 765 802 828 846 861 906 932 969 1023 1038 1050 1064 1089 1108 1154 1209 1224 1253 1305 1338 1368 1409 1440 1449 1453 2046 2081 2869 2899 2946 2948 2949 3010 3018 3057 3088", "structure_Å": "C1 0.00 0.00 5.00; H2 -0.62 0.47 5.77; H3 0.86 -0.46 5.51; H4 -0.59 -0.81 4.55; C5 0.44 1.03 3.97; H6 -0.44 1.54 3.54; H7 1.02 1.83 4.48; C8 1.32 0.52 2.84; Si9 -0.04 -0.82 1.70; H10 0.16 -2.11 2.45; H11 -1.26 -0.12 2.25; C12 2.27 -0.52 3.00; H13 2.13 -1.38 3.65; C14 3.34 -0.40 2.08; H15 4.26 -0.96 2.25; C16 3.41 1.09 1.71; H17 4.01 1.58 2.50; C18 1.91 1.55 1.89; H19 1.87 2.57 2.32; Ni(s) 0.71 -0.58 -0.54; Si(s) -1.34 -1.77 -0.08; Si(s) 2.71 -1.58 0.17; Si(s) 4.35 1.55 0.04; Si(s) 0.90 1.66 0.17"}}, "run_times": ["a search for a fragment's poses with the learned potential PET-MAD (127 atoms): 1,151 s on 16 vCPUs (Intel Xeon).", "a search for a step's saddles with the learned potential PET-MAD (127 atoms): 1,839 s on 16 vCPUs (Intel Xeon).", "rev-vdW-DF2 search for a saddle and its ends in our DFT code, with the learned potential PET-MAD choosing the steps, 2 runs (127 atoms): 1,014 to 1,072 s each on 16 vCPUs (AMD EPYC, Intel Xeon).", "rev-vdW-DF2 relaxation of a slab in our DFT code (108 atoms): 33 s on 16 vCPUs (AMD EPYC).", "rev-vdW-DF2 single point on a slab in our DFT code, with a search for lower electronic states, 3 runs (108 to 127 atoms): 26 to 690 s each on 16 vCPUs (AMD EPYC, Intel Xeon).", "r²SCAN+rVV10 single point on a slab in our DFT code, with a search for lower electronic states, 2 runs (108 to 127 atoms): 154 to 379 s each on 16 vCPUs (AMD EPYC).", "optB88-vdW single point on a slab in our DFT code, with a search for lower electronic states, 2 runs (108 to 127 atoms): 47 to 66 s each on 16 vCPUs (AMD EPYC).", "RPBE single point on a slab in our DFT code, with a search for lower electronic states, 2 runs (108 to 127 atoms): 34 to 59 s each on 16 vCPUs (AMD EPYC).", "searches for saddles and their ends with a learned potential, and not DFT (127 atoms): 27 s on one shared H100.", "rev-vdW-DF2 force constants of an adsorbate by finite differences in our DFT code, 4 runs (127 atoms): 481 to 594 s each on 16 vCPUs (AMD EPYC)."]}